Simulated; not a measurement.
{"subject": "a clean grain boundary", "material": "Al (fcc)", "boundary": "Σ93 (825)[11-2] symmetric tilt boundary", "method": "Plane-wave PAW DFT in our DFT code, at 0 K, without vibrations or spin–orbit coupling. The cell is a periodic bicrystal of 126 atoms, with two equivalent boundaries about 13 Å apart. r²SCAN relaxed its atoms (to 0.01 eV/Å, from a shaken start in place of the program's test for saddles) and its third vector, with the other two held at r²SCAN's bulk lattice. The boundary's energy is the bicrystal's excess over the perfect crystal, on the same k-points in the plane. The work of separation is the energy to part one boundary into two faces in the same repeat, so it has no plastic work and no larger reconstruction. The faces are as the cut leaves them, and may keep part of the boundary. r²SCAN relaxed the faces on a coarser mesh, and their energy is on the bicrystal's. The values in PBEsol and RPBE are single points on r²SCAN's structures, scaled evenly to each method's own bulk volume. The bicrystal's mesh has 48 k-points, a Gaussian smearing of 0.15 eV is extrapolated to none, and the smooth cutoff's middle is 450 eV in r²SCAN, 450 eV in PBEsol and 450 eV in RPBE. The search for lower electronic states was on for these energies.", "search": "Potentials only proposed the structures. 1,913 trials, many with annealing, varied the grains' slide and the boundary's number of atoms, in one coincidence cell alone. Most ran on the learned potential NEP89, and the learned potential PET-MAD ranked the best. The first two searches, which were independent, ended on the same energy. r²SCAN relaxed 3 candidates, and this is the lowest that ended soundly, or the simplest within 0.003 J/m² plus 0.7% of it. The cut is the weakest that the potential found among 105 flat and wavy ones, with the two weakest compared in r²SCAN.", "lab_check": "This sort missed its lab check, of clean boundaries in metals. The median of three of our higher-energy boundaries stood for a polycrystal. The energies were measured hot, and ours are at 0 K. Works of separation are unchecked.", "our_tests": "These are of samples from all our crystals. Of 62 boundaries searched again, about three times as long and from other seeds, 4 fell by 3 to 5% in energy and no other by over 1%. In 30, grains 1.7 times as thick changed the energy by 1.3% on average (at most 6.5%), and the excess volume by 0.03 Å (10% of its mean). Relaxing 13 again, with no symmetry and the program's own tolerances and test for saddles, left 12 within 0.5%, while one grain of the other transformed. On six, VASP's r²SCAN was within 3% of our DFT code's in the work of separation, and in the energy within 4%, or 0.003 J/m² for a twin of 0.02.", "geometry": {"relation": "The upper grain is the lower one turned by 180° about the boundary's normal.", "disorientation_deg": 35.2, "lower_grain's_directions": {"x": "[11-2]", "y": "[-372]"}, "r²SCAN_lattice_constants_A": [3.995, 3.995, 3.995], "in_series": ["symmetric tilt about [11-2], at 127.8° (the tilt angle, which is 0° on (1-10))"]}, "boundary_energy_J_m2": {"r²SCAN": 0.63, "PBEsol": 0.525, "RPBE": 0.465}, "work_of_separation_J_m2": {"r²SCAN": 1.62, "PBEsol": 1.81, "RPBE": 1.36}, "agreement": "The methods agree on the sign of the boundary's energy, and span 26% of r²SCAN's value. The methods agree on the sign of the work of separation, and span 28% of r²SCAN's value.", "r²SCAN_plain_faces": {"about": "r²SCAN relaxed the perfect crystal's slab, 14 Å thick or more and in its smallest repeat, at the flat cut on this plane that the potential found weakest. Where the grains' planes differ, it's the mean of their two slabs. The work to those faces is the work of that cleaving less the boundary's energy.", "work_of_cleaving_the_perfect_crystal_J_m2": 2.22, "work_of_separation_to_those_faces_J_m2": 1.59}, "r²SCAN_form": {"about": "A bond joins atoms within 3.41 Å. An atom is disturbed if its nearest shells, of twelve or more atoms, lie, as a root mean square, over a tenth of the shortest bond from their places in either grain. A hole's radius is the distance from its middle to the nearest nucleus. Counts are for one boundary.", "excess_volume_A3_per_A2": 0.41, "repeat_in_coincidence_cells": 1, "repeat's_area_A2": 76.9, "the_boundary's_plane_is": "a mirror", "disturbed_atoms_per_nm2": 29.9, "net_bonds_missing_per_nm2": 11.7, "bonds_cut_in_separation_per_nm2": 45.5, "shortest_distances_A": {"bicrystal": {"Al–Al": 2.56}, "bulk": {"Al–Al": 2.82}}, "roomiest_hole's_radius_A": {"bicrystal": 2.28, "bulk": 2.0}}, "r²SCAN_sites": {"about": "The 12 most disturbed of the boundary's unlike sites, and then the bulk's.", "columns": ["element", "height_over_the_boundary_A", "in_each_repeat", "bonds", "shortest_bond_A", "mean_bond_A", "voronoi_volume_A3"], "rows": [["Al", 0.0, 1, 11, 2.6, 2.84, 16.1], ["Al", 0.0, 1, 9, 2.78, 2.89, 19.3], ["Al", 0.0, 1, 10, 2.76, 2.79, 16.9], ["Al", 0.0, 1, 10, 2.68, 2.75, 16.1], ["Al", 0.0, 1, 14, 2.82, 3.08, 19.6], ["Al", 0.0, 1, 14, 2.75, 3.03, 18.5], ["Al", 0.0, 1, 12, 2.67, 2.9, 17.4], ["Al", 1.37, 2, 11, 2.73, 2.82, 16.6], ["Al", 1.32, 2, 11, 2.64, 2.81, 16.2], ["Al", 1.28, 2, 11, 2.56, 2.8, 15.9], ["Al", 1.95, 2, 11, 2.76, 2.87, 17.5], ["Al", 1.79, 2, 11, 2.72, 2.86, 17.4], ["Al", "bulk", null, 12, 2.82, 2.82, 15.9]]}, "r²SCAN_other_forms": [{"repeat_in_coincidence_cells": 1, "boundary_energy_J_m2": 0.673, "excess_volume_A3_per_A2": 0.43}, {"repeat_in_coincidence_cells": 1, "boundary_energy_J_m2": 0.698, "excess_volume_A3_per_A2": 0.43}], "r²SCAN_structure": {"about": "The relaxed bicrystal, in Cartesian Å. One boundary lies at z = 13.46, and the other at about 0.", "cell": [[4.892, 0.0, 0.0], [0.0, 15.727, 0.0], [0.0, 0.0, 26.916]], "atoms": ["Al 1.30 14.32 0.00", "Al 0.40 3.61 0.00", "Al 4.54 8.44 0.00", "Al 2.88 2.29 0.00", "Al 2.10 7.03 0.00", "Al 3.77 13.21 0.00", "Al 1.33 11.54 0.00", "Al 0.46 1.11 1.28", "Al 4.54 5.95 1.32", "Al 3.73 10.76 1.37", "Al 2.93 15.66 1.64", "Al 2.13 4.71 1.79", "Al 1.30 9.49 1.95", "Al 0.32 14.29 2.41", "Al 4.49 3.42 2.55", "Al 3.67 8.23 2.61", "Al 2.78 13.03 2.71", "Al 2.09 2.20 3.13", "Al 1.28 6.99 3.25", "Al 0.40 11.76 3.44", "Al 4.49 0.89 3.83", "Al 3.69 5.73 3.96", "Al 2.85 10.52 4.08", "Al 2.05 15.34 4.33", "Al 1.26 4.47 4.55", "Al 0.41 9.24 4.70", "Al 4.45 14.04 4.99", "Al 3.69 3.20 5.25", "Al 2.86 8.00 5.37", "Al 2.03 12.79 5.53", "Al 1.26 1.93 5.81", "Al 0.42 6.73 6.00", "Al 4.47 11.50 6.17", "Al 3.67 0.63 6.46", "Al 2.86 5.47 6.66", "Al 2.03 10.26 6.80", "Al 1.22 15.09 7.00", "Al 0.42 4.22 7.29", "Al 4.47 8.99 7.45", "Al 3.64 13.80 7.65", "Al 2.87 2.94 7.93", "Al 2.03 7.73 8.09", "Al 1.20 12.53 8.21", "Al 0.44 1.69 8.46", "Al 4.48 6.49 8.76", "Al 3.64 11.26 8.90", "Al 2.84 0.38 9.13", "Al 2.04 5.21 9.38", "Al 1.20 10.00 9.50", "Al 0.41 14.83 9.63", "Al 4.49 3.97 10.02", "Al 3.62 8.74 10.21", "Al 2.80 13.53 10.33", "Al 2.12 2.70 10.75", "Al 1.22 7.50 10.84", "Al 0.41 12.31 10.91", "Al 4.57 1.43 11.05", "Al 3.60 6.24 11.51", "Al 2.77 11.02 11.67", "Al 1.96 0.07 11.82", "Al 1.16 4.97 12.09", "Al 0.35 9.78 12.14", "Al 4.43 14.61 12.18", "Al 3.56 4.19 13.46", "Al 3.59 1.41 13.46", "Al 4.49 12.12 13.46", "Al 0.35 7.28 13.46", "Al 2.02 13.43 13.46", "Al 2.79 8.70 13.46", "Al 1.13 2.51 13.46", "Al 4.43 14.61 14.74", "Al 0.35 9.78 14.78", "Al 1.16 4.97 14.83", "Al 1.96 0.07 15.10", "Al 2.77 11.02 15.25", "Al 3.60 6.24 15.40", "Al 4.57 1.43 15.87", "Al 0.41 12.31 16.01", "Al 1.22 7.50 16.07", "Al 2.12 2.70 16.17", "Al 2.80 13.53 16.58", "Al 3.62 8.74 16.71", "Al 4.49 3.97 16.90", "Al 0.41 14.83 17.29", "Al 1.20 10.00 17.42", "Al 2.04 5.21 17.53", "Al 2.84 0.38 17.79", "Al 3.64 11.26 18.01", "Al 4.48 6.49 18.16", "Al 0.44 1.69 18.45", "Al 1.20 12.53 18.71", "Al 2.03 7.73 18.83", "Al 2.87 2.94 18.99", "Al 3.64 13.80 19.27", "Al 4.47 8.99 19.46", "Al 0.42 4.22 19.63", "Al 1.22 15.09 19.91", "Al 2.03 10.26 20.12", "Al 2.86 5.47 20.25", "Al 3.67 0.63 20.46", "Al 4.47 11.50 20.75", "Al 0.42 6.73 20.91", "Al 1.26 1.93 21.11", "Al 2.03 12.79 21.39", "Al 2.86 8.00 21.54", "Al 3.69 3.20 21.67", "Al 4.45 14.04 21.92", "Al 0.41 9.24 22.21", "Al 1.26 4.47 22.36", "Al 2.05 15.34 22.59", "Al 2.85 10.52 22.84", "Al 3.69 5.73 22.95", "Al 4.49 0.89 23.08", "Al 0.40 11.76 23.48", "Al 1.28 6.99 23.67", "Al 2.09 2.20 23.79", "Al 2.78 13.03 24.20", "Al 3.67 8.23 24.30", "Al 4.49 3.42 24.37", "Al 0.32 14.29 24.51", "Al 1.30 9.49 24.97", "Al 2.13 4.71 25.13", "Al 2.93 15.66 25.28", "Al 3.73 10.76 25.55", "Al 4.54 5.95 25.60", "Al 0.46 1.11 25.64"]}, "run_times": ["search for the boundary's low forms, on the learned potential NEP89 (in LAMMPS) and the learned potential PET-MAD, 2 runs: 487 to 619 s each on 16 vCPUs (Intel Xeon).", "r²SCAN relaxation of the bulk, in our DFT code (1 atoms): 8 s on 16 vCPUs (AMD EPYC).", "r²SCAN relaxation of one form of the boundary, with single points of it and of the perfect crystal, in our DFT code (126 atoms): 368 s on 16 vCPUs (Intel Xeon).", "r²SCAN relaxation of one form of the boundary, with single points of it and of the perfect crystal, in our DFT code, 2 runs (130 atoms): 73 to 108 s each on 32 vCPUs (AMD EPYC, Intel Xeon).", "r²SCAN single points of the bicrystal and the perfect crystal, in our DFT code, 3 runs (126 to 130 atoms): 151 to 207 s each on 32 vCPUs (AMD EPYC, AMD EPYC 9755).", "search for the weakest cut, on the learned potential PET-MAD (126 atoms): 160 s on 16 vCPUs (AMD EPYC).", "r²SCAN relaxation and single point of the cleaved cell, in our DFT code, 2 runs (126 atoms): 322 to 344 s each on 32 vCPUs (AMD EPYC, AMD EPYC 9755).", "PBEsol relaxation of the bulk, in our DFT code (1 atoms): 8 s on 16 vCPUs (AMD EPYC).", "PBEsol single points of the bicrystal and the perfect crystal, in our DFT code (126 atoms): 198 s on 16 vCPUs (Intel Xeon).", "PBEsol single point of the cleaved cell, in our DFT code (126 atoms): 152 s on 32 vCPUs (AMD EPYC 9755).", "RPBE relaxation of the bulk, in our DFT code (1 atoms): 9 s on 16 vCPUs (AMD EPYC).", "RPBE single points of the bicrystal and the perfect crystal, in our DFT code (126 atoms): 167 s on 16 vCPUs (Intel Xeon).", "RPBE single point of the cleaved cell, in our DFT code (126 atoms): 200 s on 32 vCPUs (AMD EPYC 9755).", "search for the perfect crystal's weakest flat cut, on the learned potential PET-MAD (68 atoms): 35 s on 8 vCPUs (AMD EPYC).", "r²SCAN relaxation and single point of the cleaved cell, in our DFT code (68 atoms): 135 s on 16 vCPUs (Intel Xeon)."]}